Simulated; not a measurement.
{"formula": "Rb3ErBi2S6", "space_group": "C2/m", "property": "orbital make-up of the electronic states", "method": {"name": "r²SCAN+rVV10, with Löwdin's projections of the states", "program": "our DFT code", "known_error": "In our tests on 61 crystals, our DFT code and VASP agreed within 0.05 eV on a centre and 1 point on a share nine times in ten, but another choice of orbitals often changes a share by 10 to 60% of itself, and typically moves a centre by 0.1 eV, or by 0.3 for an early metal's d and 0.7 for a metal's p."}, "notes": ["Our DFT code projects the states on free atoms' orbitals, made orthogonal by Löwdin's method, and our own script averages over energy, so counts and shares are approximate.", "A shell's centre is the mean energy of the middle 80% of its filled states, over all its element's atoms, and its marks are the means around their 10% and 90% points. Its count includes its share of the bonds, so a formally empty shell has one too.", "Energies are from the valence-band top, and states are counted down to −17 eV. A shell may have gaps between its marks, so its centre is a mean and needn't be a level. Weight in a distant band can pull a mark far out, and the centre too.", "The shares of the highest filled and the lowest empty state are means over any states that are degenerate with them. Those within 0.3 eV can differ, since a flatter band nearby can outweigh that state.", "The rest of the states lies in shells that aren't named, such as most elements' outer s, or in no orbital, as between the atoms. Most metals' empty p shells aren't projected on, so their neighbours' counts and shares take in part of that weight.", "The d shell of Er is wide enough to take in part of the neighbours' states, so its weight in the filled states can be too high.", "These states are calculated without spin–orbit coupling, which would split Bi 6p and Rb 4p.", "The remaining notes are on the crystal's structure and ground state.", "Er is calculated as trivalent, with its 4f electrons held in the core, so their moment and levels are left out. Its PAW file is pslibrary's, regenerated with an added f projector that was set by agreement with VASP.", "Without spin–orbit coupling, the gap in r²SCAN+rVV10 of a compound of Pb, Bi or Po can be far wider than the real one, as it is in PbTe and Bi₂Te₃.", "With spin–orbit coupling a gap in r²SCAN+rVV10 is usually too narrow, so it needn't be nearer the real one than the gap without.", "The ground state's values with spin–orbit coupling are our DFT code's without it, plus the changes that VASP finds in r²SCAN, since our DFT code can't add it with our PAW files that hold 4f electrons in the core."], "caution": "The crystal's structure or ground state is in some doubt; see the notes after the results.", "values": {"filled_shells": {"Rb 4p": {"electrons_per_atom": 6.0, "centre_eV": -10.47, "lower_mark_eV": -10.9, "upper_mark_eV": -10.2}, "Er 5d": {"electrons_per_atom": 1.8, "centre_eV": null, "lower_mark_eV": null, "upper_mark_eV": -0.7}, "Bi 6s": {"electrons_per_atom": 2.0, "centre_eV": -9.5, "lower_mark_eV": -13.0, "upper_mark_eV": -2.3}, "Bi 6p": {"electrons_per_atom": 2.1, "centre_eV": null, "lower_mark_eV": null, "upper_mark_eV": -2.2}, "S 3p": {"electrons_per_atom": 4.9, "centre_eV": -1.72, "lower_mark_eV": -3.5, "upper_mark_eV": -0.6}}, "shares_within_0.3_eV_of_the_valence_band_top_percent": {"S 3p": 82, "Bi 6s": 12, "Er 5d": 2, "Bi 6p": 1, "the rest": 3}, "shares_within_0.3_eV_of_the_conduction_band_bottom_percent": {"Bi 6p": 59, "S 3p": 19, "Er 5d": 1, "the rest": 20}, "shares_of_the_highest_filled_state_percent": {"S 3p": 83, "Bi 6s": 13, "the rest": 3}, "shares_of_the_lowest_empty_state_percent": {"Bi 6p": 58, "S 3p": 18, "the rest": 24}}, "structure": {"cell": {"a": 7.101, "b": 12.296, "c": 7.968, "beta": 107.28}, "sites": [["Rb", "2a", 0, 0, 0], ["Rb", "4g", 0, 0.3298, 0], ["Er", "2d", 0, 0.5, 0.5], ["Bi", "4h", 0, 0.1663, 0.5], ["S", "4i", 0.2438, 0, 0.6994], ["S", "8j", 0.2274, 0.3386, 0.698]], "relaxed_in": "r²SCAN+rVV10", "starting_structure": "a calculated one from the Alexandria database"}, "ground_state": {"method": "r²SCAN+rVV10", "program": "our DFT code", "energy_above_hull_meV_per_atom": 0, "magnetic_order_without_4f_moments": "none"}, "notes_on_the_results": {"notes": ["Part of Er 5d lies far down, among the s bands, which pull its lower mark down to −11.8 eV, and can pull its centre too, which comes out at −3.41 eV, so neither is given as a value.", "Part of Bi 6p lies far down, among the s bands, which pull its lower mark down to −11.6 eV, and can pull its centre too, which comes out at −3.93 eV, so neither is given as a value.", "The highest energy at which Rb 4p holds most of the states is −10.04 eV, with no empty range between that and the next filled states.", "The remaining notes are on the crystal's structure and ground state.", "The ground state's band edges weren't searched for again with spin–orbit coupling, so its gap with that may be too wide."]}, "run_times": {"this_property": ["Our DFT code, r²SCAN+rVV10 single point with density of states (12 atoms, 100 k-points, 800-point k-mesh for the density of states): 23 s on 16 vCPUs (AMD EPYC)."]}}